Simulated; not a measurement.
{"formula": "Cs2CoF6", "space_group": "Fm-3m", "property": "dielectric response", "method": {"name": "r²SCAN+U (U = 2.3 eV on Co) finite displacements for the vibrations and the Born charges, by forces and Berry phases, and HSE06 perturbation theory for the electronic permittivity, at 0 K, in its magnetic order and averaged over that order's domains", "program": "dft", "known_error": "In our tests of this method on magnetic insulators in which HSE06 gave a value, most of them with a U, the electronic permittivity was typically 5% from the measured one (12 crystals, whose mean errors reached 10%), and the static one typically 7% (15, many measured at room temperature, whose mean errors reached 21%)."}, "notes": ["Those differ slightly, which adds to the error of any difference between the runs, and can by itself fail a check.", "Perturbation theory here doesn't take r²SCAN with spin, so the electronic permittivity is HSE06's, on the same structure.", "The indices and the reflectance, at normal incidence, hold well below the gap and above the vibrations, and the polarisability is by Clausius and Mossotti's relation.", "Tensors have x along a and y in the plane of a and b, and a Born tensor is that of the atom at its site's listed position, with a row for each direction of the field.", "The listed frequencies are harmonic, at Γ and transverse, with each degenerate set given once. Stability away from Γ wasn't calculated.", "The remaining notes are on the crystal's structure and ground state.", "In our tests on five chlorides and bromides, the gap in r²SCAN with a U was up to 1.5 eV too narrow. We have tested no fluoride, whose gap may be several eV too narrow.", "r²SCAN+U can choose the wrong magnetic order, or give one to a crystal that really has none."], "caution": "The crystal's structure or ground state is in some doubt; see the notes after the results.", "structure": {"cell": {"a": 8.906}, "sites": [["Cs", "8c", 0.25, 0.25, 0.25], ["Co", "4a", 0, 0, 0], ["F", "24e", 0.2012, 0, 0]], "relaxed_in": "r²SCAN+U (U = 2.3 eV on Co)", "starting_structure": "a measured one from the Crystallography Open Database"}, "values": {"static_permittivity": 4.83, "electronic_permittivity": 2.21, "ionic_permittivity": 2.61, "refractive_index": 1.49, "principal_refractive_indices": [1.488, 1.488, 1.488], "birefringence": 0.0, "reflectance_below_the_gap": 0.038, "electronic_polarisability_Å3_per_formula_unit": 12.1, "static_permittivity_tensor": [[4.83, 0, 0], [0, 4.83, 0], [0, 0, 4.83]], "electronic_permittivity_tensor": [[2.21, 0, 0], [0, 2.21, 0], [0, 0, 2.21]], "born_charges_e": [{"site": "Cs", "mean": 1.32}, {"site": "Co", "mean": 2.56}, {"site": "F", "mean": -0.87, "tensor": [[-1.37, 0, 0], [0, -0.62, 0], [0, 0, -0.62]]}], "infrared_active_frequencies_cm-1": [89, 339, 626], "permittivity_that_each_adds": [2.33, 0.05, 0.23], "other_optical_frequencies_cm-1": [66, 92, 244, 295, 462, 570], "highest_polar_longitudinal_frequency_cm-1": 659}, "ground_state": {"method": "r²SCAN+U", "program": "dft", "energy_above_hull_meV_per_atom": 0, "magnetic_order": "ferromagnetic", "kind_of_order_is_decided_in_this_method": false}, "notes_on_the_results": {"notes": ["Of the 2.61 that the ions add to the mean permittivity, 2.33 comes from the vibration at 89 cm⁻¹ (kinetic energy 39% Cs, 39% F and 21% Co) and 0.23 from that at 626 cm⁻¹ (53% F and 47% Co). The polar vibrations' mean frequency, weighted by what each adds and taken over inverse squares, is 94 cm⁻¹.", "The lowest optical vibration's kinetic energy is 100% Cs, and the highest one's 53% F and 47% Co.", "The structure's symmetry forbids piezoelectricity.", "For comparison, the crystal was relaxed again and calculated wholly in PBEsol, with a U of 3.32 eV on Co. Its volume there is 1.6% smaller, and its space group is R-3m. Its gap on the k-mesh is then 1.58 eV. That gives a mean electronic permittivity of 2.38 and a static one of 5.66, with the lowest vibration at 61 cm⁻¹. That relaxation, and any run in PBEsol with phonons or Berry phases, count in this record's times, but not in its values.", "The remaining notes are on the crystal's structure and ground state.", "The magnetic order is undecided, since the lowest states are too close to rank with confidence.", "The gap depends on the order: in r²SCAN+U and on the same k-points, another state, with opposed spins and no net moment, has a gap that is 0.06 eV wider."]}, "run_times": {"this_property": ["r²SCAN+U finite-difference Γ-point phonons with their ground state (9 atoms, 108 k-points, spin-polarised): 66 s on 16 vCPUs (AMD EPYC).", "r²SCAN+U single point with Berry-phase polarisation, 6 runs (9 atoms, 5×5×5 k-mesh, spin-polarised): 12 to 33 s each on 4 vCPUs (AMD EPYC), summing to 2.8 min.", "r²SCAN+U single point with Berry-phase polarisation, 2 runs (9 atoms, 5×5×5 k-mesh, spin-polarised): 17 to 19 s each on 16 vCPUs (AMD EPYC).", "HSE06 single point (9 atoms, 3×3×3 k-mesh, spin-polarised): 37 s on 16 vCPUs (AMD EPYC).", "HSE06 DFPT permittivity and Born charges with their ground state (9 atoms, 3×3×3 k-mesh, further k-points of its own for the field's response, spin-polarised): 2.0 min on 16 vCPUs (AMD EPYC).", "PBEsol+U single point (9 atoms, 4×4×4 k-mesh, spin-polarised): 10 s on 4 vCPUs (AMD EPYC).", "PBEsol+U search for the lowest filling of the orbitals, 3 runs (9 atoms, 16 k-points, spin-polarised, light settings): 5 to 48 s each on 4 vCPUs (AMD EPYC), summing to 75 s.", "PBEsol+U single point, 9 runs (9 atoms, spin-polarised): from 5 s (3×3×3 k-mesh, light settings) to 14 s (60 k-points) on 4 vCPUs (AMD EPYC), summing to 1.7 min.", "PBEsol+U relaxation, 2 runs (9 atoms, spin-polarised): 23 s (60 k-points, 6 steps) and 33 s (4×4×4 k-mesh, 7 steps) on 4 vCPUs (AMD EPYC).", "PBEsol+U relaxation (9 atoms, 6×6×6 k-mesh, spin-polarised, 2 steps): 14 s on 16 vCPUs (AMD EPYC).", "PBEsol+U single point with band energies (9 atoms, 6×6×6 k-mesh, bands at 116 k-points, spin-polarised): 17 s on 16 vCPUs (AMD EPYC).", "PBEsol+U single point with band energies (9 atoms, 6×6×6 k-mesh, bands at 31 k-points, spin-polarised): 23 s on 4 vCPUs (AMD EPYC).", "PBEsol+U DFPT Γ-point phonons, permittivity and Born charges with their ground state (9 atoms, 96 k-points, further k-points of its own for the field's response, spin-polarised): 2.5 min on 16 vCPUs (AMD EPYC).", "Together these used 2.5 vCPU-hours."]}}